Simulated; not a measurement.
{"formula": "Rb4AuHCl2", "space_group": "P2/m", "property": "Mössbauer parameters", "of": {"nucleus": "197Au"}, "method": {"name": "r²SCAN+rVV10", "program": "dft", "known_error": "Those of linear gold(I) were 11 to 38% too small, and those of square-planar gold(III) up to 1.9 mm/s off, most of all where the measured one is near zero."}, "notes": ["Spin–orbit coupling is left out, which can move the gradients at and beside Au. In our tests it moved some heavy elements' by next to nothing, and Bi's in Bi₂Se₃ by over half.", "The line was fitted to shifts from −1.47 to +2.45 mm/s, so one outside that range may be further off.", "The remaining notes are on the crystal's structure and ground state.", "In our tests on compounds of Rh, Ir, Pd, Pt or Au with oxygen or a halogen, the gap in r²SCAN+rVV10 was typically 30 to 50% narrower than HSE06's, which may itself be too wide."], "values": {"sites": {"Au": {"isomer_shift_mm_per_s": null, "quadrupole_splitting_mm_per_s": 0.17, "Vzz_1e21_V_per_m2": 1.55, "asymmetry": 0.38, "Vzz_axis": "at 50° to its shortest bond (to Rb)"}}}, "structure": {"cell": {"a": 8.026, "b": 4.597, "c": 8.03, "beta": 109.19}, "sites": [["Rb", "2m", 0.2437, 0, 0.7354], ["Rb", "2n", 0.2534, 0.5, 0.265], ["Au", "1a", 0, 0, 0], ["H", "1f", 0, 0.5, 0.5], ["Cl", "1e", 0.5, 0.5, 0], ["Cl", "1g", 0.5, 0, 0.5]], "relaxed_in": "r²SCAN+rVV10", "starting_structure": "a calculated one from the Alexandria database"}, "ground_state": {"method": "r²SCAN+rVV10", "program": "dft", "energy_above_hull_meV_per_atom": 57, "magnetic_order": "none"}, "notes_on_the_results": {"notes": ["The parameters are for atoms at rest. Velocities are for the γ ray of 77.3 keV. The splitting has the sign of eQVzz, for the ground level's tabulated quadrupole moment Q of +547 mb (Stone, IAEA, INDC(NDS)-0833, 2021).", "At Au the isomer shift comes out as +9.26 mm/s.", "By Löwdin's projections in the DFT code, Au's d orbitals hold 9.96 electrons, and dxy + dx²−y² − (dxz + dyz)/2 − dz² is 0.00, with z along the axis of Vzz. These counts move charge from anions to cations, so they compare only between sites with like neighbours, and to about 0.03 electron. A positive imbalance makes Vzz more positive, but uneven p orbitals, which aren't counted, often outweigh it.", "The isomer shift is against a source in Pt, from the density at the nucleus by a straight line that is fitted to the measured shifts of 12 sites. It misses those by nearly a fifth of their range, so the shift isn't given as a value."]}, "run_times": {"this_property": ["r²SCAN+rVV10 single point with electric field gradients (8 atoms, 128 k-points): 25 s on 4 vCPUs (Intel Xeon).", "r²SCAN+rVV10 single point (8 atoms, 128 k-points): 52 s on 4 vCPUs (Intel Xeon).", "Together these used 5.1 vCPU-minutes."]}}